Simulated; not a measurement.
{"formula": "Rb2ZnBr4", "space_group": "P2_1/c", "property": "surface energy and band edges", "of": {"face": "(0 0 1)", "termination": "Br, with Rb at 0.28 Å beneath it as cut"}, "method": {"name": "r²SCAN+rVV10 on a slab, with HSE06 for the band edges that are marked so", "program": "dft", "known_error": "In our tests on ten faces, ionisation energies were on average 0.4 eV off in HSE06 and 0.8 in r²SCAN, and up to 1.1 and 1.7 too low (MgO), and seven faces' affinities 0.3 and 0.4 eV off on average, and up to 0.9 and 1.2; the surface energy is untested."}, "notes": ["The band edges are the crystal's own, and leave out the face's states in the gap.", "The slab is bare and stoichiometric. A learned potential (PET-OMat) chose its cut and starting positions, from which r²SCAN+rVV10 relaxed it, with its middle held. A reconstruction may have been missed.", "The remaining notes are on the crystal's structure and ground state.", "The gap of a halide in r²SCAN+rVV10 is typically 25 to 35% too narrow, by our tests."], "values": {"surface_energy_J_per_m2": 0.17, "ionisation_energy_eV": 6.38, "electron_affinity_eV": 1.99, "ionisation_energy_hse06_eV": 6.85, "electron_affinity_hse06_eV": 1.79, "gap_at_face_eV": 4.24, "filled_surface_states_above_valence_top_eV": 0.15, "tensile_surface_stress_averaged_over_directions_N_per_m": 0.0, "outer_atoms_move_out_from_slab_middle_A": {"Br": -0.02}}, "structure": {"cell": {"a": 7.487, "b": 9.576, "c": 15.439, "beta": 120.88}, "sites": [["Rb", "4e", 0.1035, 0.0104, 0.3253], ["Rb", "4e", 0.3409, 0.1186, 0.1065], ["Zn", "4e", 0.3272, 0.7246, 0.0777], ["Br", "4e", 0.1012, 0.6875, 0.6332], ["Br", "4e", 0.2169, 0.6691, 0.4165], ["Br", "4e", 0.344, 0.0241, 0.5813], ["Br", "4e", 0.3304, 0.1897, 0.8041]], "relaxed_in": "r²SCAN+rVV10", "starting_structure": "a calculated one from the Materials Project", "slab": {"atoms": 56, "thickness_A": 26.5, "surface_cell": {"a": 7.49, "b": 9.58, "gamma": 90.0}}}, "ground_state": {"method": "r²SCAN+rVV10", "program": "dft", "energy_above_hull_meV_per_atom": 0, "magnetic_order": "none"}, "notes_on_the_results": {"notes": ["The cut breaks 11.2 Rb–Br (3.40 to 3.60 Å) bonds per nm², besides 2.8 Rb–Br (4.36 Å) contacts, for the two new faces together."]}, "run_times": {"this_property": ["The learned potential PET-OMat, first guess at the structure, which DFT may not use (28 atoms): 13 s on 4 vCPUs (AMD EPYC).", "The learned potential PET-OMat, screening and relaxations of candidate slabs, 3 runs (at most 128 atoms): from 87 s (1 face) to 9.0 min (13 faces) on 16 vCPUs, summing to 13 min.", "r²SCAN+rVV10 relaxation in a fixed cell, 7 runs (cell with vacuum): from 41 s (28 atoms, 6 k-points, 5 steps) to 1.7 min (84 atoms, 4 k-points, 6 steps) on 16 vCPUs, summing to 7.7 min.", "r²SCAN+rVV10 single point, 10 runs: from 9 s (28 atoms, 18 k-points) to 75 s (84 atoms, 6 k-points, cell with vacuum) on 16 vCPUs (AMD EPYC), summing to 4.4 min.", "r²SCAN+rVV10 single point (28 atoms, 4 k-points, cell with vacuum): 34 s on 4 vCPUs (AMD EPYC).", "r²SCAN+rVV10 single point with band energies, 4 runs: from 7 s (28 atoms, 12 k-points, bands at 1 k-point) to 3.5 min (84 atoms, 6 k-points, bands at 12 k-points, cell with vacuum) on 16 vCPUs, summing to 7.5 min.", "r²SCAN+rVV10 single point with band energies (28 atoms, 6 k-points, bands at 1 k-point): 16 s on 4 vCPUs (AMD EPYC).", "HSE06 single point (28 atoms, 6 k-points): 24 s on 32 vCPUs (Intel Xeon).", "HSE06 single point (28 atoms, 4 k-points, cell with vacuum): 43 s on 16 vCPUs (AMD EPYC).", "Together these used 9.2 vCPU-hours.", "These runs were for 4 cuts of its faces together."]}}